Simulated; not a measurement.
{"title": "CH₂* → CH* + H*, bridging the two atoms of one dimer (Si and Si) on Si₀.₅Ge₀.₅(001)-2×1, strained to the lattice of Si (−2.0%)", "sort": "decomposition of an adsorbed fragment", "process": "epitaxy on Si₀.₅Ge₀.₅ from the vapour, or its doping, pretreatment or contamination", "equation": "CH₂* → CH* + H*", "surface": "Si₀.₅Ge₀.₅(001)-2×1, strained to the lattice of Si (−2.0%): rows of dimers, eight to a cell. It is clean but for the reacting site. The site is the two atoms of one dimer (Si and Si), which the group bridges. In the equation, * marks a group on the surface.", "series": [{"series": "decomposition of an adsorbed fragment, as the reaction changes (crystal: Si₀.₅Ge₀.₅; face: (001)-2×1; cover of the other sites: none; strain: that of growth on Si; bridging the two atoms of one dimer (Si and Si))", "what_changes": "the reaction", "here": "CH₂* → CH* + H*"}, {"series": "decomposition of an adsorbed fragment, as the crystal changes (reaction: CH₂* → CH* + H*; face: (001)-2×1; cover of the other sites: none; strain: that of growth on Si; bridging the two atoms of one dimer (Si and Si))", "what_changes": "the crystal", "here": "Si₀.₅Ge₀.₅"}, {"series": "decomposition of an adsorbed fragment, as the site changes (reaction: CH₂* → CH* + H*; crystal: Si₀.₅Ge₀.₅; face: (001)-2×1; cover of the other sites: none; strain: that of growth on Si)", "what_changes": "the site", "here": "bridging the two atoms of one dimer (Si and Si)"}], "method": {"slab": "The slab has 7 atomic layers, and was built, before its strain, at the weighted mean of the r²SCAN+rVV10 lattice constants of Si and Ge. Its atoms are in one fixed random arrangement, apart from the site's, and other arrangements would give other values. Its lowest two layers are held, as is the underside's ending of H. The top's reconstruction and cover were chosen, and weren't tested against others. For this record DFT relaxed all but the 64 held atoms of the slab's 147 (Ge₅₅Si₅₇CH₃₄), in a periodic cell of 15.37 by 15.37 Å at 90° (2.36 nm²) that is 25 Å high.", "dft": "Plane-wave PAW DFT in our DFT code, with a cutoff of 510 eV (around which the plane waves fade out), the single k-point (0.25, 0.25), Gaussian smearing of 0.02 eV and a dipole correction. Structures were converged on r²SCAN+rVV10's own forces, to 0.03 eV/Å unless a doubt says otherwise, by our optimiser, in which a learned potential only chooses the next point. Each energy is then a single point with a search for lower electronic states, magnetic ones included. The values in HSE06-D3(BJ), rev-vdW-DF2 and RPBE are such single points on r²SCAN+rVV10's structures, and not those methods' own minima or saddles. RPBE has no dispersion term, so can put a state that dispersion binds, as it does a large adsorbed molecule, far too high.", "search": "Paths were searched with the potential PET-MAD (PET-MAD-S 1.6, learned from r²SCAN without spin), with D3(BJ) added. From 4 choices of reacting atoms it relaxed 96 poses with the bonds half made, tried to climb from 5 of them to saddles, and drove the bonds from 10 other starts, and found 11 paths, repeats included. The choices were of these sorts: the group's H moves to a surface Ge atom that is two bonds from its site; the group's H moves to a surface Si atom that is two bonds from its site. 4 of the lowest paths were then tried in DFT. The record gives one that runs downhill from the gas if there is one, and otherwise the lowest, preferring those without side reactions. Each saddle has a negative curvature in DFT, and was followed down on both sides. A lower path, or another reaction altogether, may exist.", "zero_point_terms": "They are harmonic, from the vibrations of 9 atoms at and around the reacting bonds, with all the others held. Each is for r²SCAN+rVV10's own states, and needn't suit a method whose value is between others.", "warnings": "The optimiser's points go through the program's interface for dynamics, which can warn of a trajectory's energy whenever the search jumps to an unrelated structure. A real change of electronic state at a given structure shows against its single point, and is then listed as a doubt."}, "known_errors": ["This sort of step missed our check against measurements. Against a barrier that we estimated from the measured lifetime of SiH₃ on Si(001) and an assumed prefactor, with zero-point terms added and the lowest of our mechanisms, r²SCAN+rVV10 was 0.34 eV too low (36% of its size). On the same structures the error was 0.34 eV (37%) in HSE06-D3(BJ), 0.53 eV (56%) in rev-vdW-DF2, 0.40 eV (43%) in RPBE.", "In 94 random steps of this kind, a second search with two to four times the tries found a path more than 0.1 eV lower, or one with no barrier, in 6, where barriers averaged 1.0 eV. Six slower ones hadn't ended, and neither search can find a mechanism that wasn't among its routes.", "On our structures, mostly of non-metals, VASP's single points repeated 133 of r²SCAN+rVV10's barriers to 0.008 eV on average (1% of their mean size), and 159 reaction energies to 0.012 eV (1%). A finer k-mesh moved such values by under 0.01 eV on average (under 1%), and by 0.17 eV at most.", "Energies are electronic ones, extrapolated to no smearing, with no zero-point, thermal or entropy terms and no spin–orbit coupling. They hold for this slab and coverage, and the slab's size wasn't varied for this case."], "doubts": ["Some of these results are doubtful; see the notes after them."], "reacting_bonds": {"site_and_mechanism": "the group's H moves to a surface Si atom that is two bonds from its site", "bonds_to_form": ["H146–Si15"], "bonds_to_break": ["C145–H146"]}, "outcome": "One saddle was found on the path.", "values": [{"quantity": "barrier", "definition": "The energy of the saddle less that of the surface before the step.", "eV": {"r²SCAN+rVV10": 2.05, "HSE06-D3(BJ)": 2.3, "rev-vdW-DF2": 1.95, "RPBE": 2.01}, "agreement": "The slab's 3 methods with dispersion span 0.35 eV, or 17% of r²SCAN+rVV10's value.", "zero_point_term_to_add_eV": {"r²SCAN+rVV10": -0.17}}, {"quantity": "reverse barrier", "definition": "The energy of the saddle less that of the path's end.", "eV": {"r²SCAN+rVV10": 1.55, "HSE06-D3(BJ)": 1.69, "rev-vdW-DF2": 1.53, "RPBE": 1.44}, "agreement": "The slab's 3 methods with dispersion span 0.16 eV, or 10% of r²SCAN+rVV10's value.", "zero_point_term_to_add_eV": {"r²SCAN+rVV10": -0.08}}, {"quantity": "reaction energy", "definition": "The energy of the path's end less that of the surface before the step. It's negative where the step releases energy. The product is the minimum in which this path ends, and may not be the lowest.", "eV": {"r²SCAN+rVV10": 0.5, "HSE06-D3(BJ)": 0.61, "rev-vdW-DF2": 0.42, "RPBE": 0.57}, "agreement": "The slab's 3 methods with dispersion agree on the sign, and span 0.19 eV, or 38% of r²SCAN+rVV10's value. RPBE, without dispersion, has the same sign as r²SCAN+rVV10.", "zero_point_term_to_add_eV": {"r²SCAN+rVV10": -0.09}}, {"quantity": "reaction energy to the lowest product found", "definition": "The same equation's energy, to the lowest product of a separate search over sites and conformers, which a learned potential proposed and DFT relaxed. No path to that product was calculated. This case's series take this value. Its route or site, before it relaxed: the group's H moves to a surface Si atom that is two bonds from its site. In it Si8 is bonded to H147, Ge24, Ge20 and Ge7; C145 is bonded to H146, Si12 and Si11; H147 is bonded to Si8.", "eV": {"r²SCAN+rVV10": 0.44, "HSE06-D3(BJ)": 0.55, "rev-vdW-DF2": 0.41, "RPBE": 0.54}, "agreement": "The slab's 3 methods with dispersion agree on the sign, and span 0.14 eV, or 32% of r²SCAN+rVV10's value. RPBE, without dispersion, has the same sign as r²SCAN+rVV10."}], "rate_constants": {"about": "log₁₀ of rates in s⁻¹ over one saddle at one site, by harmonic transition-state theory. Each takes its method's energies, and r²SCAN+rVV10's quantum vibrations of the atoms that the zero-point terms cover, with those under 50 cm⁻¹ raised to that. The spread is that of the methods with dispersion. It isn't the whole error, since tunnelling, other paths, anharmonic motion and the other atoms' entropy are left out. None is given where a barrier is too low for the theory, or from a molecule that the method binds by under 3kT. They haven't been checked against measurements, and aren't rates of growth or etching.", "tables": [{"of": "From the surface before the step over the saddle.", "rates": [{"celsius": 400, "log10_per_second": {"r²SCAN+rVV10": -1.2, "HSE06-D3(BJ)": -3.1, "rev-vdW-DF2": -0.4, "RPBE": -0.9}, "spread_in_decades": 2.7}, {"celsius": 600, "log10_per_second": {"r²SCAN+rVV10": 2.1, "HSE06-D3(BJ)": 0.7, "rev-vdW-DF2": 2.7, "RPBE": 2.4}, "spread_in_decades": 2.0}, {"celsius": 800, "log10_per_second": {"r²SCAN+rVV10": 4.2, "HSE06-D3(BJ)": 3.0, "rev-vdW-DF2": 4.7, "RPBE": 4.4}, "spread_in_decades": 1.7}, {"celsius": 1000, "log10_per_second": {"r²SCAN+rVV10": 5.7, "HSE06-D3(BJ)": 4.7, "rev-vdW-DF2": 6.1, "RPBE": 5.8}, "spread_in_decades": 1.4}]}, {"of": "Backwards from the path's end over the saddle.", "rates": [{"celsius": 400, "log10_per_second": {"r²SCAN+rVV10": 1.9, "HSE06-D3(BJ)": 0.9, "rev-vdW-DF2": 2.1, "RPBE": 2.8}, "spread_in_decades": 1.2}, {"celsius": 600, "log10_per_second": {"r²SCAN+rVV10": 4.5, "HSE06-D3(BJ)": 3.7, "rev-vdW-DF2": 4.7, "RPBE": 5.2}, "spread_in_decades": 1.0}, {"celsius": 800, "log10_per_second": {"r²SCAN+rVV10": 6.2, "HSE06-D3(BJ)": 5.5, "rev-vdW-DF2": 6.3, "RPBE": 6.7}, "spread_in_decades": 0.8}, {"celsius": 1000, "log10_per_second": {"r²SCAN+rVV10": 7.3, "HSE06-D3(BJ)": 6.7, "rev-vdW-DF2": 7.4, "RPBE": 7.7}, "spread_in_decades": 0.7}]}]}, "notes": ["Some of this surface's bare mixed dimers have Si up, as a row's tilts were started alternating. ", "HSE06-D3(BJ)'s values are less sure, since the program warned of the surface before the step, the saddle and the path's end (dispersion reference change)."], "states": {"about": "All of these are r²SCAN+rVV10's, unless a key names another method. An atom's number is its place in the cell, and a bonded neighbour is any atom within about 1.3 times the sum of the covalent radii, which at a saddle can be a mere contact. Energies count from the surface before the step, with any arriving gas far away. An imaginary wavenumber is from DFT's curvature along a direction that the optimiser's model gave, so its size is a lower limit. Stiff vibrations are the harmonic ones above 1300 cm⁻¹, of the atoms around the reacting bonds alone. Bader's charges are left out where their basins were doubtful, and on a slab with covalent bonds between like atoms, where their signs can mislead. Löwdin's are on another scale, and are too positive by the electrons that their orbitals miss, as their mean shows. A slab's gap and edges are those of the whole thin slab at its k-points, surface states and underside included, so they aren't the material's own. Those points omit Γ, so they can overstate even the slab's gap, and serve only to compare states. The dipole is the whole cell's, and is positive where its positive end is on top.", "in_order": [{"state": "the surface before the step", "is": "a minimum", "energy_eV": 0.0, "lengths_Å": {"H146–Si15": 3.55, "C145–H146": 1.09}, "stiff_vibrations_per_cm": [1347, 3062, 3141], "bonded_neighbours_Å": {"Si15": "Si31 2.38, Si27 2.38, Ge16 2.40", "C145": "H147 1.09, H146 1.09, Si12 1.89, Si11 1.92", "H146": "C145 1.09"}, "loewdin_charges_e": {"Si15": -0.12, "C145": -0.73, "H146": 0.23, "mean of all atoms": 0.04}, "gap_eV": {"r²SCAN+rVV10": 0.68, "HSE06-D3(BJ)": 1.05}, "band_edges_from_the_vacuum_eV": {"r²SCAN+rVV10": {"highest_filled": -5.01, "lowest_empty": -4.33}, "HSE06-D3(BJ)": {"highest_filled": -5.14, "lowest_empty": -4.09}}, "dipole_e_Å": -0.04}, {"state": "the path's start", "is": "a minimum", "energy_eV": 0.0, "lengths_Å": {"H146–Si15": 3.53, "C145–H146": 1.09}}, {"state": "the saddle", "is": "a saddle", "energy_eV": 2.05, "lengths_Å": {"H146–Si15": 1.63, "C145–H146": 1.9}, "angles_deg": {"C145–H146–Si15": 136}, "imaginary_wavenumber_per_cm": 905, "stiff_vibrations_per_cm": [1442, 3158], "bonded_neighbours_Å": {"Si15": "H146 1.63, Si27 2.34, Si31 2.41, Ge16 2.39", "C145": "H147 1.08, Si12 1.83, Si11 1.84", "H146": "Si15 1.63"}, "loewdin_charges_e": {"Si15": 0.04, "C145": -0.74, "H146": 0.04, "mean of all atoms": 0.04}, "gap_eV": {"r²SCAN+rVV10": 0.54, "HSE06-D3(BJ)": 0.87}, "dipole_e_Å": -0.09}, {"state": "the path's end", "is": "a minimum", "energy_eV": 0.5, "lengths_Å": {"H146–Si15": 1.5, "C145–H146": 3.99}, "stiff_vibrations_per_cm": [2138, 3050], "bonded_neighbours_Å": {"Si15": "H146 1.50, Si31 2.34, Si27 2.36, Ge16 2.51", "C145": "H147 1.09, Si12 1.78, Si11 1.78", "H146": "Si15 1.50"}, "loewdin_charges_e": {"Si15": 0.15, "C145": -0.77, "H146": -0.05, "mean of all atoms": 0.04}, "gap_eV": {"r²SCAN+rVV10": 0.75, "HSE06-D3(BJ)": 1.12}, "dipole_e_Å": -0.22}]}, "structures": {"about": "Positions in Å of the reacting groups and the atoms that hold them, with the vacuum along +z. The slab is periodic in its plane, so two bonded atoms may be printed a cell apart. The minima and saddles are r²SCAN+rVV10's.", "the path's start": "Si11 8.35 7.75 15.17; Si12 10.71 7.75 15.14; Si15 8.20 11.55 15.61; Ge16 10.49 11.64 14.90; Si27 7.85 9.75 14.08; Si31 7.83 13.31 14.05; C145 9.57 7.81 16.66; H146 9.58 8.74 17.23; H147 9.59 6.94 17.31", "the saddle": "Si11 8.31 7.79 15.21; Si12 10.65 7.96 15.31; Si15 8.46 11.30 15.41; Ge16 10.73 11.67 14.78; Si27 7.83 9.63 13.90; Si31 7.78 13.27 14.20; C145 9.39 8.38 16.58; H146 8.80 10.19 16.56; H147 9.39 8.24 17.66", "the path's end": "Si11 8.23 7.74 15.15; Si12 11.06 7.79 15.14; Si15 8.55 11.56 15.33; Ge16 11.03 11.62 15.72; Si27 7.76 9.73 14.05; Si31 7.84 13.37 14.02; C145 9.65 8.07 16.18; H146 7.79 11.58 16.62; H147 9.66 9.08 16.60"}, "notes_on_the_results": {"doubts": ["The program warned of the lowest product in HSE06-D3(BJ) (dispersion reference change)."]}, "run_times": ["relaxations with the learned potential PET-MAD and D3(BJ) (147 atoms): 39 s on 8 vCPUs (AMD EPYC).", "r²SCAN+rVV10 relaxation in our DFT code, with the learned potential PET-MAD choosing the steps, 17 runs (147 to 149 atoms): 91 to 847 s each on 16 vCPUs (AMD EPYC, Intel Xeon).", "r²SCAN+rVV10 single point in our DFT code, with a search for lower electronic states, 16 runs (147 atoms): 224 to 563 s each on 16 vCPUs (AMD EPYC, Intel Xeon).", "search for the step's paths with the learned potential PET-MAD and D3(BJ) (147 atoms): 677 s on 16 vCPUs (AMD EPYC).", "r²SCAN+rVV10 search for saddles and their ends in our DFT code, with the learned potential PET-MAD choosing the steps (147 atoms): 2,285 s on 16 vCPUs (AMD EPYC).", "rev-vdW-DF2 single point in our DFT code, with a search for lower electronic states, 2 runs (147 atoms): 97 to 295 s each on 16 vCPUs (AMD EPYC, Intel Xeon).", "RPBE single point in our DFT code, with a search for lower electronic states, 2 runs (147 atoms): 95 to 213 s each on 16 vCPUs (AMD EPYC, Intel Xeon).", "HSE06-D3(BJ) single point in our DFT code, with a search for lower electronic states, 2 runs (147 atoms): 31 s each on one H100.", "rev-vdW-DF2 single points on 2 structures in our DFT code, with a search for lower electronic states (147 atoms): 237 s on 16 vCPUs (AMD EPYC).", "RPBE single points on 2 structures in our DFT code, with a search for lower electronic states (147 atoms): 159 s on 16 vCPUs (AMD EPYC).", "HSE06-D3(BJ) single points on 2 structures in our DFT code, with a search for lower electronic states (147 atoms): 65 s on one H100.", "r²SCAN+rVV10 force constants by finite differences in our DFT code, 3 runs (147 atoms): 899 to 1,471 s each on 16 vCPUs (AMD EPYC, Intel Xeon).", "search for the lowest product with the learned potential PET-MAD and D3(BJ) (147 atoms): 413 s on 16 vCPUs (AMD EPYC)."]}